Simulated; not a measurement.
{"property": "binding of a point defect to a dislocation", "host": "GaSb", "host_structure": "zinc-blende", "dislocation": "90° Shockley partial", "burgers_vector": "1/6⟨112⟩, 2.50 Å long", "line": "⟨110⟩", "glide_plane": "{111}", "core": "Sb core", "form": "glide set, with the double-period reconstruction", "defect": "S in place of Sb", "series": ["Substitutes for Sb, and its vacancy, at the 90° Shockley partial (Sb core; double period) in GaSb, by defect", "S in place of Sb at the dislocations of GaSb, by dislocation"], "definition": "The defect's energy in the perfect crystal less that at its best place found at the core, each over the same cell without it, so that a positive value means attraction. The defect is defined by the atoms added and removed, and may take any shape. The main value has the Fermi level at the middle of each method's own gap, and on each side the charge that HSE06 makes stable there, among those found. The cores' own bands keep their filling.", "cell": "A periodic cell of 576 atoms, 17.3 Å long along the line, has two straight dislocations of opposite sign, joined by a ribbon of intrinsic stacking fault. Each lies 21 Å from the nearest other, and the cell was strained to cancel its mean stress, except along the line. The two cores are chemically unlike, and can carry opposite charges, which shifts each one's electrostatic potential. One dislocation takes the defect.", "method": "Plane-wave PAW DFT in our DFT code, at 0 K, with no vibrations or spin–orbit coupling. Every run has a cutoff of 330 eV (the middle of its fade, and below the program's default for many elements), with our DFT code's larger frozen core for Sb, and Gaussian smearing of 0.01 eV. r²SCAN relaxed the structures, at its own lattice. The values in HSE06 and a dielectric-dependent r²SCAN hybrid (6.4% exact exchange, which is 1/ε∞ in r²SCAN) are single points on those. Each supercell's energy follows our DFT code's search for lower electronic states, magnetic ones included. The reference is a perfect supercell of 576 atoms with the same length along the line. Forces are under 0.02 eV/Å, at the k-point (¼, ¼, ¼). Charged cells have Kumagai and Oba's correction, with r²SCAN's static permittivity (a mean of 16.8), and the two cells are aligned by the potential at the atoms farthest from the cores. A charge counts only where our own test finds its carriers bound to the defect, and not spread through the cell or along a core. A carrier that only a hybrid's own relaxation would trap is missed.", "search": "At the core the learned potential PET-MAD made 64 relaxations, from unlike sites and from random leaps. At each charge of the main search another learned potential relaxed 44 starts. DFT relaxed 30 structures: the lowest of those and some sites picked for their strain or bonding, and at other charges its own lowest and some with a bond opened, and some from forms that were found for like defects or in other cells. The perfect crystal was searched likewise, with 5 in DFT.", "known_errors": "This kind of calculation missed its small check against measurements. In Si, r²SCAN binds neutral O 44% and neutral B 90% more strongly than measured, and neutral Au 53% more weakly, though measurements average over sites. A weaker check of sites, mostly against images of nitride alloys, passed with 9 of 10: in eight cases in GaN, AlN and diamond (four from one experiment) r²SCAN puts the solute on the observed side of the core, as its size alone would, and in GaN it picks the dislocation that gathers more Al, but not the one that gathers more Mg. Binding energies in other hosts, and the charge levels, are unchecked. In 15 repeats, a cell with 1.8 times the atoms changed r²SCAN's binding by 0.025 eV (3%) on average, and by up to 0.08 eV (20%) for a charged dopant in GaAs. In 5, a longer line changed it by 0.016 eV (1%) on average. In 29 random cases, two searches from different seeds, one twice as wide and neither with exchanges of atoms, gave main values within 0.05 eV in 25. For a vacancy and an interstitial in SiC they differed by 0.6 and 0.7 eV (19 and 66%). In 6 cases the energy at some charge differed by over 0.1 eV, so the other charges and the levels are less sure. On 67 bindings in 14 semiconductors, r²SCAN in VASP differed by 0.024 eV (2%) on average, and at most by 0.18 eV (43%), for Cu in InP. That leaves out five in which VASP ended in another spin state, and those in which it gave no value. In 58 tests of r²SCAN, PBEsol and RPBE on small cells, these settings gave forces within 0.5% of those at 600 eV with the default cores.", "doubts": ["A charged defect's binding here includes the electrostatic potential of a charged line, which depends on the distance to the other core, and in a real crystal on its screening.", "Some of these results are doubtful; see the notes after them."], "charge": {"at_the_core": -1, "in_the_perfect_crystal": 1}, "binding_energy_eV": {"r²SCAN": 1.08, "HSE06": 1.01, "dielectric-dependent r²SCAN hybrid": 1.11}, "agreement": "All find attraction. They span 0.10 eV, or 9% of their mean size.", "by_charge": {"+1": {"r²SCAN at the core": "4 Ga at 2.43–2.54 Å, 0.0 μB, and metastable, as freeing carriers to a band gains 0.33 eV", "r²SCAN in the perfect crystal": "4 Ga at 2.54–2.55 Å, 0.0 μB"}, "0": {"r²SCAN at the core": "4 Ga at 2.43–2.54 Å, 1.0 μB, and metastable, as freeing carriers to a band gains 0.62 eV", "r²SCAN in the perfect crystal": "leaves electrons in a band"}, "−1": {"r²SCAN at the core": "3 Ga at 2.37–2.42 Å, 0.0 μB", "r²SCAN in the perfect crystal": "3 Ga at 2.40–2.41 Å, 0.0 μB, and metastable, as freeing carriers to a band gains 0.87 eV"}, "−2": {"r²SCAN at the core": "3 Ga at 2.37–2.41 Å, 1.0 μB, but not stable while the clean core is neutral, so the core itself may hold these carriers", "r²SCAN in the perfect crystal": "not calculated"}, "−3": {"r²SCAN at the core": "3 Ga at 2.37–2.44 Å, 0.0 μB, but not stable while the clean core is neutral, so the core itself may hold these carriers", "r²SCAN in the perfect crystal": "not calculated"}}, "charge_levels": {"about": "Transitions between the charges that count, in eV above the perfect crystal's valence edge, so with no shallow, hydrogen-like ones. HSE06 has only the charges that r²SCAN makes stable, or nearly so, in or near its gap, at the core or in the crystal. The core's are given only within the window in which the clean core stays neutral, as judged by the clean array's bands and by opening a bond to trap two carriers. Here it's narrowed by a deeper trap, which separate runs found by relaxing a guest's charged form without the guest.", "r²SCAN": {"crystal's_gap": 0.42, "in_the_perfect_crystal": "none found", "window": [0.07, 0.2], "at_the_core": "none found", "binding_eV_with_the_Fermi_level_at_the_window's_ends": [0.8, 1.06]}, "HSE06": {"crystal's_gap": 0.78, "in_the_perfect_crystal": "none found", "window": [0.1, 0.42], "at_the_core": "none found", "binding_eV_with_the_Fermi_level_at_the_window's_ends": [0.43, 1.07]}}, "by_place": {"about": "r²SCAN's binding at each unlike place that it relaxed, with the charge +1 there and in the perfect crystal. It leaves out 5 where the defect didn't hold that charge or the other dislocation changed, which may be lower.", "columns": ["x from the core's middle (Å)", "y", "the clean site's volume (% over the crystal's)", "nearest atoms", "binding (eV)"], "rows": [[-2.2, -4.4, -5.3, "4 Ga at 2.43–2.54 Å", 0.34], [-9.8, 10.0, 0.2, "4 Ga at 2.54–2.56 Å", -0.01, "between the dislocations"]]}, "structures_in_r²SCAN": {"about": "Of the main states. Atoms are given in Å from the guest, with z along the line, and at the core y normal to {111}. The crystal's nearest neighbours are 2.66 Å apart. A Löwdin charge depends on its basis, and suits only a comparison of the two places.", "clean_core": {"period_ang": 8.67, "in_8.67_ang_of_line": {"rings_of_3_4_5_or_7_atoms": {"5": 4, "7": 8}, "atoms_without_their_four_usual_neighbours": {"Sb bonded to 3 Ga and 1 Sb": 4}}, "shortest_and_longest_bonds_ang": {"Ga–Sb": [2.6, 2.78], "Sb–Sb": [2.91, 2.91]}, "least_and_greatest_bond_angle_deg": [95, 134]}, "at_the_core": {"ang_from_the_core's_middle": 3.9, "side": "the extra half-plane's (compressed)", "clean_site's_Voronoi_volume_percent_over_the_crystal's": -2.3, "clean_site's_neighbours": {"Ga": 4}, "electron's_potential_energy_at_the_clean_site_over_the_far_atoms'_eV": -0.17, "nearest_atoms": "3 Ga at 2.37–2.42 Å", "ang_off_its_site": 0.35, "host_atoms_that_moved_over_0.3_bonds": 2, "Lowdin_charge_e": -0.19, "moment_added_to_the_cell_muB": 0.0, "charge_correction_eV": 0.03, "atoms": ["S 0.00 0.00 0.00", "Ga 0.93 0.99 1.94", "Ga 0.13 -2.39 0.04", "Ga 0.72 0.97 -2.10", "Sb -2.85 0.15 -1.92", "Sb 3.34 0.20 -2.17", "Sb -0.39 0.06 4.03", "Sb 3.45 0.21 2.15", "Sb -2.31 -3.35 0.14", "Sb -3.06 0.06 2.70", "Ga -4.03 1.05 0.24", "Sb 1.30 -3.35 -2.13", "Sb 0.28 3.64 -2.08", "Sb 0.34 3.64 2.14", "Sb 1.30 -3.38 2.20", "Sb -0.30 0.03 -4.50", "Ga -1.09 4.54 0.06", "Ga -3.48 -2.40 -2.02", "Ga 4.60 1.15 -0.03"]}, "in_the_perfect_crystal": {"nearest_atoms": "4 Ga at 2.54–2.55 Å", "ang_off_its_site": 0.0, "host_atoms_that_moved_over_0.3_bonds": 0, "Lowdin_charge_e": -0.11, "moment_added_to_the_cell_muB": 0.0, "charge_correction_eV": 0.05, "atoms": ["S 0.00 0.00 0.00", "Ga 2.40 0.85 0.00", "Ga 0.00 -2.54 0.00", "Ga -1.20 0.85 -2.08", "Ga -1.20 0.85 2.09", "Sb -1.22 3.51 -2.13", "Sb -1.22 3.51 2.13", "Sb -3.72 -0.02 -2.13", "Sb -3.72 -0.02 2.13", "Sb 1.25 -3.49 2.16", "Sb -2.49 -3.49 0.00", "Sb 2.46 3.51 0.00", "Sb 3.71 -0.01 2.16", "Sb 1.25 -3.49 -2.16", "Sb 3.71 -0.01 -2.16", "Sb 0.02 -0.01 -4.30", "Sb 0.02 -0.01 4.30"]}}, "notes_on_the_results": {"doubts": ["In r²SCAN the clean cell would itself take up charge at that Fermi level, so the neutral line isn't the true reference there.", "Our DFT code warned of gap_may_close in HSE06 and the dielectric-dependent r²SCAN hybrid."]}, "run_times": ["r²SCAN relaxation of the host alone in the dipole's cell, with a search for lower electronic states, in our DFT code (576 atoms): 64 s on one H100.", "a search of a defect's sites and shapes, with the learned potential PET-MAD, 2 runs (576 atoms): 202 to 225 s each on 16 vCPUs (AMD EPYC).", "r²SCAN relaxation of the defect in the dipole's cell, with a search for lower electronic states, in our DFT code, 30 runs (576 atoms): 63 to 162 s each on one H100.", "relaxations with a learned potential, and not DFT, 8 runs (576 atoms): 4 to 34 s each on one shared H100.", "r²SCAN relaxation of the host after the guest has left, in the dipole's cell, with a search for lower electronic states, in our DFT code, 6 runs (576 atoms): 77 to 117 s each on one H100.", "HSE06 single point of the defect in the dipole's cell, with a search for lower electronic states, in our DFT code, 4 runs (576 atoms): 145 to 160 s each on one H100.", "HSE06 single point of the host alone in the dipole's cell, with a search for lower electronic states, in our DFT code (576 atoms): 132 s on one H100.", "r²SCAN relaxation of carriers that the clean core traps, in the dipole's cell, with a search for lower electronic states, in our DFT code, 2 runs (576 atoms): 67 to 74 s each on one H100.", "HSE06 single point of carriers that the clean core traps, in the dipole's cell, with a search for lower electronic states, in our DFT code (576 atoms): 142 s on one H100.", "dielectric-dependent r²SCAN hybrid single point of the defect in the dipole's cell, with a search for lower electronic states, in our DFT code (576 atoms): 175 s on one H100.", "dielectric-dependent r²SCAN hybrid single point of the host alone in the dipole's cell, with a search for lower electronic states, in our DFT code (576 atoms): 180 s on one H100.", "r²SCAN relaxation of the host alone in the perfect supercell, with a search for lower electronic states, in our DFT code (576 atoms): 57 s on one H100.", "r²SCAN relaxation of the defect in the perfect supercell, with a search for lower electronic states, in our DFT code, 5 runs (576 atoms): 59 to 178 s each on one H100.", "HSE06 single point of the defect in the perfect supercell, with a search for lower electronic states, in our DFT code (576 atoms): 149 s on one H100.", "HSE06 single point of the host alone in the perfect supercell, with a search for lower electronic states, in our DFT code (576 atoms): 136 s on one H100.", "dielectric-dependent r²SCAN hybrid single point of the defect in the perfect supercell, with a search for lower electronic states, in our DFT code (576 atoms): 172 s on one H100.", "dielectric-dependent r²SCAN hybrid single point of the host alone in the perfect supercell, with a search for lower electronic states, in our DFT code (576 atoms): 161 s on one H100."]}